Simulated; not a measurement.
{"formula": "Ca2Ni15Cu2", "space_group": "R-3m", "property": "electric field gradients and quadrupole couplings", "method": {"name": "r²SCAN", "program": "our DFT code", "known_error": "In our tests on 74 crystals, none a known magnet or with a U, 83 quadrupole couplings lay typically 10% from the measured ones, but small ones can be far off, and in four salts with nearly degenerate d orbitals Fe's Mössbauer splittings were mostly 1.6 to 3 times too large."}, "notes": ["The gradients are for atoms at rest. Vzz is the tensor's principal value of largest size. A coupling is the size of eQVzz/h, for the isotope's tabulated quadrupole moment Q (Stone, IAEA, INDC(NDS)-0833, 2021). A site's number counts its element's sites in the structure's order.", "The gradients are those of the magnetic state, whose order, uneven filling of the orbitals or slight distortion can give a site a gradient or an asymmetry that the structure's symmetry forbids. Where it makes a site's atoms differ, the largest is given. An NQR line leaves out the hyperfine field of that order, which would split it.", "The remaining notes are on the crystal's structure and ground state.", "r²SCAN can give a metal moments that are too large, or that the real one lacks, and can choose the wrong order."], "caution": "Some of these results are doubtful; see the notes after them.", "values": {"sites": {"Ca": {"Vzz_1e21_V_per_m2": 1.46, "asymmetry": 0.0, "isotope": "43Ca", "quadrupole_coupling_size_MHz": 1.44, "highest_NQR_line_MHz": 0.308}, "Ni1": {"Vzz_1e21_V_per_m2": -0.95, "asymmetry": 0.42, "isotope": "61Ni", "quadrupole_coupling_size_MHz": 3.74, "highest_NQR_line_MHz": 1.92}, "Ni2": {"Vzz_1e21_V_per_m2": -1.41, "asymmetry": 0.75, "isotope": "61Ni", "quadrupole_coupling_size_MHz": 5.54, "highest_NQR_line_MHz": 3.02}, "Ni3": {"Vzz_1e21_V_per_m2": 1.4, "asymmetry": 0.55, "isotope": "61Ni", "quadrupole_coupling_size_MHz": 5.49, "highest_NQR_line_MHz": 2.88}, "Cu": {"Vzz_1e21_V_per_m2": 2.17, "asymmetry": 0.0, "Vzz_axis": "along c (towards a neighbouring Cu)", "isotope": "63Cu", "quadrupole_coupling_size_MHz": 11.6, "highest_NQR_line_MHz": 5.78}}}, "structure": {"cell": {"a": 8.285, "c": 11.921}, "sites": [["Ca", "6c", 0, 0, 0.344], ["Ni", "9d", 0.5, 0, 0.5], ["Ni", "18f", 0.2913, 0, 0], ["Ni", "18h", 0.1653, 0.8347, 0.1797], ["Cu", "6c", 0, 0, 0.0993]], "relaxed_in": "r²SCAN", "starting_structure": "a calculated one from the Alexandria database"}, "ground_state": {"method": "r²SCAN", "program": "our DFT code", "energy_above_hull_meV_per_atom": 19, "magnetic_order": "ferromagnetic"}, "notes_on_the_results": {"notes": ["By Löwdin's projections, Cu's d orbitals hold 9.77 electrons, and dxy + dx²−y² − (dxz + dyz)/2 − dz² is −0.02, with z along the axis of Vzz. These counts move charge from anions to cations, so they compare only between sites with like neighbours, and to about 0.03 electron. A positive imbalance makes Vzz more positive, but uneven p orbitals, which aren't counted, often outweigh it.", "The gradient at Ni1, Ni2 and Ni3 is less sure than the known error says. In our repeats of gradients over 0.3 × 10²¹ V/m² that passed our other checks, our DFT code's and VASP's sizes differed by over a quarter at 17 of 48 sites of Ni and 12 of 44 of Ir, against 4% of all others.", "At Ca, Ni1, Ni2 and Ni3, a coarser mesh of k-points may change the gradient by up to a quarter, or by 0.04 × 10²¹ V/m² where it is small."]}, "run_times": {"this_property": ["Our DFT code, r²SCAN single point with electric field gradients, 2 runs (19 atoms, spin-polarised): 68 s (864 k-points) and 1.8 min (500 k-points) on 16 vCPUs.", "Our DFT code, r²SCAN single point (19 atoms, 500 k-points, spin-polarised): 2.8 min on 16 vCPUs (Intel Xeon).", "Together these used 91 vCPU-minutes."]}}